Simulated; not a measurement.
{"formula": "ScHfGa2", "space_group": "Amm2", "property": "orbital make-up of the electronic states", "method": {"name": "r²SCAN, with Löwdin's projections of the states", "program": "our DFT code", "known_error": "In our tests on 61 crystals, our DFT code and VASP agreed within 0.05 eV on a centre and 1 point on a share nine times in ten, but another choice of orbitals often changes a share by 10 to 60% of itself, and typically moves a centre by 0.1 eV, or by 0.3 for an early metal's d and 0.7 for a metal's p."}, "notes": ["Our DFT code projects the states on free atoms' orbitals, made orthogonal by Löwdin's method, and our own script averages over energy, so counts and shares are approximate.", "A shell's centre is the mean energy of the middle 80% of its filled states, over all its element's atoms, and its marks are the means around their 10% and 90% points. Its count includes its share of the bonds, so a formally empty shell has one too.", "Energies are from the Fermi level, and states are counted down to −17 eV. A shell may have gaps between its marks, so its centre is a mean and needn't be a level. Weight in a distant band can pull a mark far out, and the centre too.", "Densities of states are of both spins, and are converged to about 5%, except beside narrow peaks and in dips. Those at the Fermi level are averaged over about 0.1 eV, so beside a steep edge they take in its tail.", "The rest of the states lies in shells that aren't named, such as most elements' outer s, or in no orbital, as between the atoms. Most metals' empty p shells aren't projected on, so their neighbours' counts and shares take in part of that weight.", "The d shell of Sc is wide enough to take in part of the neighbours' states, so its weight in the filled states and at the Fermi level can be too high.", "These states are calculated without spin–orbit coupling, which would split Hf 5d."], "values": {"filled_shells": {"Sc 3d": {"electrons_per_atom": 1.8, "centre_eV": -1.42, "lower_mark_eV": -5.2, "upper_mark_eV": -0.2}, "Hf 5d": {"electrons_per_atom": 3.0, "centre_eV": -1.71, "lower_mark_eV": -5.6, "upper_mark_eV": -0.3}, "Ga 4s": {"electrons_per_atom": 1.1, "centre_eV": -6.59, "lower_mark_eV": -9.1, "upper_mark_eV": -2.9}, "Ga 4p": {"electrons_per_atom": 2.5, "centre_eV": -2.45, "lower_mark_eV": -6.6, "upper_mark_eV": -0.7}}, "states_at_the_fermi_level_per_eV_per_atom": 0.61, "mean_states_per_eV_per_atom_in_ranges_from_the_fermi_level": {"−1.5 to 0 eV": 0.82, "−0.3 to 0 eV": 0.73, "0 to 0.3 eV": 0.54, "0 to 1.5 eV": 0.49}, "shares_at_the_fermi_level_percent": {"Hf 5d": 42, "Sc 3d": 36, "Ga 4p": 18, "Ga 4s": 1, "the rest": 3}, "states_at_the_fermi_level_per_eV_per_atom_of_its_element": {"Sc 3d": 0.87, "Hf 5d": 1.02, "Ga 4s": 0.007, "Ga 4p": 0.22}}, "structure": {"cell": {"a": 3.786, "b": 3.994, "c": 10.097}, "sites": [["Sc", "2a", 0, 0, 0], ["Hf", "2b", 0.5, 0, 0.2791], ["Ga", "2a", 0, 0, 0.7245], ["Ga", "2b", 0.5, 0, 0.5587]], "relaxed_in": "r²SCAN", "starting_structure": "a calculated one from the Alexandria database"}, "ground_state": {"method": "r²SCAN", "program": "our DFT code", "energy_above_hull_meV_per_atom": 24, "magnetic_order": "none"}, "notes_on_the_results": {"notes": ["Within 1.5 eV of the Fermi level the density of states, per eV and atom and averaged over about 0.1 eV, is highest (1.13) at −1.05 eV. It stays above half of that from −1.73 to −0.73 eV, which reaches beyond those 1.5 eV. Within 1.5 eV of the Fermi level it is lowest (0.34) at the upper end of that range."]}, "run_times": {"this_property": ["Our DFT code, r²SCAN single point with density of states (4 atoms, 900 k-points, 5,508-point k-mesh for the density of states): 19 s on 16 vCPUs (AMD EPYC)."]}}